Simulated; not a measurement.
{"formula": "MgSiO3", "space_group": "R-3", "property": "shifts of the vibrations at Γ with pressure", "method": {"name": "harmonic modes at Γ, from force constants by perturbation theory in r²SCAN, in cells with 2% less and more volume, with the shape and atoms relaxed", "program": "The DFT code, with our own scripts for the modes and their slopes", "known_error": "In our tests on 14 insulators without moments, half of 62 measured slopes, all under 10 cm⁻¹ per GPa, were met within 0.4, and nine in ten within 1.1."}, "notes": ["A Grüneisen parameter is −d ln ν/d ln V, and a slope is that times the frequency over the bulk modulus, both at zero pressure and 0 K.", "Polar modes are taken at their transverse frequencies.", "In our tests, two codes' Grüneisen parameters differed by up to 0.15 for lines above 170 cm⁻¹, and mostly by up to 0.4 for those from 90 to 150, and none under 90 was compared.", "The remaining notes are on the crystal's structure and ground state.", "The gap in r²SCAN is typically 20 to 30% too narrow, by our tests."], "values": {"highest_mode_slope_cm-1_per_GPa": 4.3, "highest_mode_gruneisen_parameter": 1.13, "least_gruneisen_parameter_of_modes_from_50_cm-1": 0.75, "modes": [{"frequency_cm-1": 289, "symmetry": "Ag", "allowed_in": "Raman", "gruneisen_parameter": 2.06, "slope_cm-1_per_GPa": 2.9, "kinetic_energy_and_motion": "Mg 82%"}, {"frequency_cm-1": 331, "symmetry": "Au", "allowed_in": "infrared", "gruneisen_parameter": 2.04, "slope_cm-1_per_GPa": 3.2, "kinetic_energy_and_motion": "Mg 53%, O 47%"}, {"frequency_cm-1": 338, "symmetry": "Eu", "allowed_in": "infrared", "gruneisen_parameter": 2.05, "slope_cm-1_per_GPa": 3.3, "kinetic_energy_and_motion": "Mg 67%, O 22%"}, {"frequency_cm-1": 348, "symmetry": "Eg", "allowed_in": "Raman", "gruneisen_parameter": 1.21, "slope_cm-1_per_GPa": 2.0, "kinetic_energy_and_motion": "O 76%, Mg 23%"}, {"frequency_cm-1": 401, "symmetry": "Eg", "allowed_in": "Raman", "gruneisen_parameter": 1.24, "slope_cm-1_per_GPa": 2.4, "kinetic_energy_and_motion": "Mg 68%, O 31%"}, {"frequency_cm-1": 413, "symmetry": "Ag", "allowed_in": "Raman", "gruneisen_parameter": 1.15, "slope_cm-1_per_GPa": 2.3, "kinetic_energy_and_motion": "Si 84%"}, {"frequency_cm-1": 443, "symmetry": "Eu", "allowed_in": "infrared", "gruneisen_parameter": 1.1, "slope_cm-1_per_GPa": 2.3, "kinetic_energy_and_motion": "O 71%, Si 24%"}, {"frequency_cm-1": 482, "symmetry": "Eg", "allowed_in": "Raman", "gruneisen_parameter": 1.25, "slope_cm-1_per_GPa": 2.9, "kinetic_energy_and_motion": "O 85%; stretches Si–O"}, {"frequency_cm-1": 498, "symmetry": "Ag", "allowed_in": "Raman", "gruneisen_parameter": 1.11, "slope_cm-1_per_GPa": 2.6, "kinetic_energy_and_motion": "O 96%"}, {"frequency_cm-1": 507, "symmetry": "Au", "allowed_in": "infrared", "gruneisen_parameter": 1.67, "slope_cm-1_per_GPa": 4.0, "kinetic_energy_and_motion": "O 81%, Mg 18%"}, {"frequency_cm-1": 586, "symmetry": "Eu", "allowed_in": "infrared", "gruneisen_parameter": 1.59, "slope_cm-1_per_GPa": 4.5, "kinetic_energy_and_motion": "O 66%, Si 32%; stretches Si–O"}, {"frequency_cm-1": 620, "symmetry": "Eg", "allowed_in": "Raman", "gruneisen_parameter": 0.85, "slope_cm-1_per_GPa": 2.5, "kinetic_energy_and_motion": "Si 84%"}, {"frequency_cm-1": 651, "symmetry": "Eu", "allowed_in": "infrared", "gruneisen_parameter": 1.19, "slope_cm-1_per_GPa": 3.7, "kinetic_energy_and_motion": "O 93%"}, {"frequency_cm-1": 677, "symmetry": "Ag", "allowed_in": "Raman", "gruneisen_parameter": 1.14, "slope_cm-1_per_GPa": 3.7, "kinetic_energy_and_motion": "O 98%; stretches Si–O"}, {"frequency_cm-1": 707, "symmetry": "Au", "allowed_in": "infrared", "gruneisen_parameter": 0.75, "slope_cm-1_per_GPa": 2.5, "kinetic_energy_and_motion": "O 67%, Si 30%; stretches Si–O"}, {"frequency_cm-1": 775, "symmetry": "Au", "allowed_in": "infrared", "gruneisen_parameter": 0.96, "slope_cm-1_per_GPa": 3.5, "kinetic_energy_and_motion": "O 57%, Si 40%; stretches Si–O"}, {"frequency_cm-1": 796, "symmetry": "Ag", "allowed_in": "Raman", "gruneisen_parameter": 1.0, "slope_cm-1_per_GPa": 3.8, "kinetic_energy_and_motion": "O 99%; stretches Si–O"}, {"frequency_cm-1": 797, "symmetry": "Eg", "allowed_in": "Raman", "gruneisen_parameter": 1.13, "slope_cm-1_per_GPa": 4.3, "kinetic_energy_and_motion": "O 96%; stretches Si–O"}], "bulk_modulus_GPa": 210, "percent_change_of_axes_for_1_percent_of_volume": {"a": 0.28, "c": 0.43}}, "measured": ["Measured: bulk modulus 210 GPa (akimotoite, isothermal, from P-V-T fit).", "Measured: bulk modulus 212 GPa (ilmenite, adiabatic).", "Measured: bulk modulus 212 GPa (ilmenite, 300 K)."], "structure": {"cell": {"a": 4.731, "c": 13.562}, "sites": [["Mg", "6c", 0, 0, 0.1404], ["Si", "6c", 0, 0, 0.3422], ["O", "18f", 0.0113, 0.3807, 0.9264]], "relaxed_in": "r²SCAN", "starting_structure": "a calculated one from the Materials Project"}, "ground_state": {"method": "r²SCAN", "program": "dft", "energy_above_hull_meV_per_atom": 109, "magnetic_order": "none"}, "notes_on_the_results": {"notes": ["A separate calculation of its harmonic spectrum, by frozen waves, found no imaginary mode at its own wavevectors.", "The remaining notes are on the crystal's structure and ground state.", "The crystal lies 109 meV per atom above another structure of this formula, a measured one (COD 1548551) in space group P2_1/c."]}, "run_times": {"this_property": ["r²SCAN relaxation in a fixed cell, 5 runs (10 atoms, 448 k-points): from 5 s (1 step) to 8 s (4 steps) on 16 vCPUs (AMD EPYC), summing to 32 s.", "r²SCAN DFPT Γ-point phonons with their ground state, 3 runs (10 atoms, 100 k-points): 7 to 9 s each on 16 vCPUs (AMD EPYC), summing to 24 s.", "Together these used 15 vCPU-minutes."]}}